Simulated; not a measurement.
{"formula": "RbTl2PaTe4", "space_group": "P2/m", "property": "Bader charges", "method": {"name": "r²SCAN+rVV10, with Bader's analysis of the density", "program": "our DFT code", "known_error": "In our tests on over 100 crystals, our DFT code's and VASP's mean charges of an element differed by 0.01 e in the median, and by about 0.3 e at most, in perchlorates, where our DFT code's match a calculation with all the electrons."}, "notes": ["Sites are numbered by element in the order of the structure's list, and are given only where an element's atoms differ by 0.05 e or more.", "A Bader charge is not an oxidation state: in a salt it's usually smaller, and in an alloy it also counts how the atoms share the space.", "Our own script averages the atoms' charges, and gives any maximum of the density on a bond between two like atoms of a non-metal or metalloid to those atoms.", "The values leave out spin–orbit coupling.", "The remaining notes are on the crystal's structure and ground state.", "Few compounds of Pa have been made, so a missing competing phase is likelier than usual.", "The ground state's two gaps alone don't show whether spin–orbit coupling has inverted the bands.", "With spin–orbit coupling a gap in r²SCAN+rVV10 is usually too narrow, unless the bands are inverted, so it needn't be nearer the real one than the gap without."], "caution": "The crystal's structure or ground state is in some doubt; see the notes after the results.", "values": {"mean_charges_e": {"Rb": 0.75, "Tl": 0.49, "Pa": 1.88, "Te": -0.9}, "charges_of_unlike_sites_e": {"Tl1": 0.55, "Tl2": 0.43, "Te1": -0.93, "Te2": -0.88}, "mean_basin_volumes_Å3": {"Rb": 27.4, "Tl": 34.5, "Pa": 23.1, "Te": 46.0}}, "structure": {"cell": {"a": 8.249, "b": 4.57, "c": 8.447, "beta": 107.63}, "sites": [["Rb", "1a", 0, 0, 0], ["Tl", "1e", 0.5, 0.5, 0], ["Tl", "1g", 0.5, 0, 0.5], ["Pa", "1f", 0, 0.5, 0.5], ["Te", "2m", 0.2185, 0, 0.7054], ["Te", "2n", 0.2293, 0.5, 0.2951]], "relaxed_in": "r²SCAN+rVV10", "starting_structure": "a calculated one from the Alexandria database"}, "ground_state": {"method": "r²SCAN+rVV10", "program": "our DFT code", "energy_above_hull_meV_per_atom": 50, "magnetic_order": "none"}, "notes_on_the_results": {"notes": ["The remaining notes are on the crystal's structure and ground state.", "In r²SCAN+rVV10, a gap as narrow as this crystal's is often half the real one, or less."]}, "run_times": {"this_property": ["Our DFT code, r²SCAN+rVV10 single point with Bader charges (8 atoms, 120 k-points): 67 s on 4 vCPUs (Intel Xeon)."]}}